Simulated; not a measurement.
{"formula": "NaTeO2Cl", "space_group": "P2_1/m", "property": "relaxed structure and formation energy", "method": {"name": "r²SCAN", "program": "our DFT code", "known_error": "On oxides and halides in our tests, it missed measured formation enthalpies by 0.07 eV per atom and volumes by 1% on average. Its competing phases and elements may have used any of our builds. Put on one zero, their energies agreed within 0.13 meV per atom in nine of ten, but about one magnetic run in fifty ended in another state."}, "notes": ["A learned potential took the relaxation's first steps, and DFT finished it. No distortion of lower symmetry was looked for, except any that an order of spins or orbitals brings, so the crystal may be unstable against one.", "The values with spin–orbit coupling rest on a further run, with no atom moved. All the others leave it out. In our tests on six compounds, our DFT code and VASP differed by 0.01 eV per atom on average in the coupling's effect on the formation energy.", "The hull is built from a list of measured and predicted phases of these elements, in the same method. Most of those were relaxed by a learned potential and then loosely by DFT, which in a few left the potential's cell as it was.", "A label such as O1 counts that element's sites, in the structure's order.", "The formation energy is relative to bcc Na, trigonal Te, Cl₂ molecules and O₂ molecules.", "Our list of phases has no other structure of this formula, so none was compared.", "The gap in r²SCAN is typically 20 to 30% too narrow, by our tests."], "structure": {"cell": {"a": 6.115, "b": 4.024, "c": 7.603, "beta": 101.53}, "sites": [["Na", "2e", 0.2014, 0.25, 0.4475], ["Te", "2e", 0.1607, 0.25, 0.8948], ["Cl", "2e", 0.5678, 0.25, 0.2885], ["O", "2e", 0.9315, 0.25, 0.055], ["O", "2e", 0.9756, 0.25, 0.676]], "relaxed_in": "r²SCAN", "before_relaxation": {"source": "a calculated one, made by putting other elements into a structure from the Materials Project or the Crystallography Open Database and relaxing it with the learned potential PET-OMat", "space_group": "P2_1/m", "cell": {"a": 6.242, "b": 4.085, "c": 7.658, "beta": 101.44}, "sites": [["Na", "2e", 0.2037, 0.25, 0.447], ["Te", "2e", 0.1593, 0.25, 0.8944], ["Cl", "2e", 0.5623, 0.25, 0.279], ["O", "2e", 0.9304, 0.25, 0.0537], ["O", "2e", 0.9782, 0.25, 0.673]]}}, "values": {"formation_energy_eV_per_atom": -1.45, "energy_above_hull_meV_per_atom": 23, "cohesive_energy_eV_per_atom": 3.51, "band_gap_eV": 3.61, "gap_is_direct": false, "least_direct_gap_eV": 3.93, "density_g_per_cm3": 3.95, "volume_Å3_per_atom": 18.33, "magnetic_order": "none", "formation_energy_with_spin_orbit_eV_per_atom": -1.439, "band_gap_with_spin_orbit_eV": 3.56, "least_direct_gap_with_spin_orbit_eV": 3.87, "dimensions_of_bonding": 3, "is_polar": false, "nearest_neighbours_Å": {"Te–O": 1.82, "Na–O": 2.39, "Na–Cl": 2.75}, "neighbours": {"Na": "4 O (2 at 2.39, 1 at 2.43 and 1 at 3.11 Å) and 3 Cl (1 at 2.75 and 2 at 2.99 Å)", "Te": "4 O (1 at 1.82, 1 at 2.03 and 2 at 2.14 Å) and 2 Cl at 3.11 Å", "Cl": "3 Na (1 at 2.75 and 2 at 2.99 Å) and 2 Te at 3.11 Å", "O1": "3 Te (1 at 2.03 and 2 at 2.14 Å) and 1 Na at 3.11 Å", "O2": "1 Te at 1.82 Å and 3 Na (2 at 2.39 and 1 at 2.43 Å)"}, "shortest_distances_of_other_pairs_Å": {"Na–Na": 3.4, "Na–Te": 3.46}, "lowest_mixture_of_other_formulas": [{"formula": "TeO2", "space_group": "P4_32_12", "share_of_atoms": 0.6, "formation_energy_eV_per_atom": -1.056, "structure_is_from": "the Materials Project"}, {"formula": "NaCl", "space_group": "Fm-3m", "share_of_atoms": 0.4, "formation_energy_eV_per_atom": -2.098, "structure_is_from": "the Materials Project"}], "energy_above_that_mixture_meV_per_atom": 23}, "notes_on_the_results": {"notes": ["Through its 3 Cl and 4 O, Na shares a face with 1 Te, edges with 6 Na and 2 Te, and corners with 5 Te. Through its 2 Cl and 4 O, Te shares a face with 1 Na, edges with 2 Na and 4 Te, and corners with 5 Na.", "No moments survive from a start with parallel spins.", "The band gap is indirect, from a point near k = (0.35, 0, 0.25) to a point near k = (0.48, 0.33, −0.53). The least direct gap lies at a point near k = (0.27, 0.33, 0.27). Here k is in the reciprocal axes of the conventional cell."]}, "run_times": {"relaxation_and_ground_state": ["The learned potential PET-MAD, first guess at the structure, which DFT may not use (10 atoms): 18 s on 4 vCPUs (AMD EPYC).", "Our DFT code, r²SCAN single point, 3 runs (10 atoms): from 6 s (36 k-points) to 17 s (200 k-points) on 4 vCPUs (Intel Xeon), summing to 38 s.", "Our DFT code, r²SCAN relaxation (10 atoms, 48 k-points, 7 steps): 14 s on 4 vCPUs (Intel Xeon).", "Our DFT code, r²SCAN single point with band energies (10 atoms, 48 k-points, bands at 122 k-points): 9 s on 16 vCPUs (Intel Xeon).", "Our DFT code, r²SCAN single point with band energies, 2 runs (10 atoms, 48 k-points): 8 s (bands at 30 k-points) and 12 s (bands at 54 k-points) on 4 vCPUs (Intel Xeon).", "Our DFT code, r²SCAN+SOC single point with band energies (10 atoms, 36 k-points, bands at 15 k-points): 11 s on 16 vCPUs (Intel Xeon).", "Together these used 11 vCPU-minutes."]}}